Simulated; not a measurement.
{"formula": "RbPbAuS2", "space_group": "Cmme", "property": "relaxed structure and formation energy", "method": {"name": "r²SCAN+rVV10", "program": "dft"}, "notes": ["A learned potential took the relaxation's first steps, and DFT finished it. No distortion of lower symmetry was looked for, except any that an order of spins or orbitals brings, so the crystal may be unstable against one.", "The values with spin–orbit coupling rest on a further run, with no atom moved. All the others leave it out. In our tests on four compounds of Pb, formation energies lay 0.12 eV per atom below measured enthalpies on average without the coupling, and 0.03 below with it.", "The hull is built from a list of measured and predicted phases of these elements, in the same method. Most of those were relaxed by a learned potential and then loosely by DFT, which in a few left the potential's cell as it was.", "In our tests the cohesive energies of 22 transition metals missed by 0.4 eV per atom on average, and a compound carries its elements' errors in proportion.", "Without spin–orbit coupling, which lowers free atoms of Tl, Pb, Bi and Po, the cohesive energy is too high.", "The formation energy is relative to bcc Rb, fcc Pb, fcc Au and orthorhombic S₈.", "Our list of phases has no other structure of this formula, so none was compared.", "Without spin–orbit coupling, the gap in r²SCAN+rVV10 of a compound of Pb, Bi or Po can be far wider than the real one, as it is in PbTe and Bi₂Te₃.", "With spin–orbit coupling a gap in r²SCAN+rVV10 is usually too narrow, so it needn't be nearer the real one than the gap without."], "caution": "Some of these results are doubtful; see the notes after them.", "values": {"formation_energy_eV_per_atom": -0.676, "energy_above_hull_meV_per_atom": 104, "cohesive_energy_eV_per_atom": 3.46, "band_gap_eV": 0.51, "gap_is_direct": false, "least_direct_gap_eV": 0.95, "density_g_per_cm3": 6.16, "volume_Å3_per_atom": 29.85, "magnetic_order": "none", "formation_energy_with_spin_orbit_eV_per_atom": -0.625, "band_gap_with_spin_orbit_eV": 0.35, "least_direct_gap_with_spin_orbit_eV": 0.66, "dimensions_of_bonding": 3, "is_polar": false, "nearest_neighbours_Å": {"Au–S": 2.32, "Pb–S": 2.92, "Rb–S": 3.33}, "neighbours": {"Rb": "8 S (2 at 3.33, 2 at 3.38 and 4 at 4.07 Å) and 2 Au at 3.96 Å [distorted RbS₈ cube]", "Pb": "4 S at 2.92 Å and 4 Au at 3.31 Å [PbS₄ tetrahedron, angles 102 to 124°]", "Au": "2 S at 2.32 Å (180° apart) and 4 Pb at 3.31 Å", "S": "1 Au at 2.32 Å, 2 Pb at 2.92 Å and 4 Rb (1 at 3.33, 1 at 3.38 and 2 at 4.07 Å)"}, "shortest_distances_of_other_pairs_Å": {"Pb–Pb": 3.6, "Au–Au": 3.6}, "lowest_mixture_of_other_formulas": [{"formula": "RbAuS", "space_group": "Cmcm", "share_of_atoms": 0.6, "formation_energy_eV_per_atom": -0.852, "structure_is_from": "the Materials Project"}, {"formula": "PbS", "space_group": "Fm-3m", "share_of_atoms": 0.4, "formation_energy_eV_per_atom": -0.671, "structure_is_from": "the Materials Project"}], "energy_above_that_mixture_meV_per_atom": 104}, "structure": {"cell": {"a": 7.209, "b": 14.897, "c": 5.559}, "sites": [["Rb", "4g", 0, 0.25, 0.2598], ["Pb", "4a", 0.25, 0, 0], ["Au", "4d", 0, 0, 0.5], ["S", "8m", 0, 0.1236, 0.7545]], "relaxed_in": "r²SCAN+rVV10", "before_relaxation": {"source": "a calculated one from the Alexandria database", "space_group": "Cmme", "cell": {"a": 7.643, "b": 15.196, "c": 5.589}, "sites": [["Rb", "4g", 0, 0.25, 0.2696], ["Pb", "4a", 0.25, 0, 0], ["Au", "4d", 0, 0, 0.5], ["S", "8m", 0, 0.1196, 0.7633]]}}, "notes_on_the_results": {"notes": ["With a gap as narrow as this crystal's, r²SCAN+rVV10 can put the wrong valley lowest, as it does in Ge.", "Through its 4 S, Pb shares edges with 2 Pb. That count leaves out Rb and Au.", "No moments survive from a start with parallel spins.", "The band gap is indirect, from the zone-boundary point k = (0, 1, 0) to Γ. The least direct gap lies at the zone-boundary point k = (0, 1, 0). Here k is in the reciprocal axes of the conventional cell.", "Spin–orbit coupling changes the gap by at most a third, and on average narrows the direct gaps by under a third of the least one, so the bands are taken not to be inverted by it."], "on_the_method": {"known_error": "On compounds with a large volume per atom in our tests, it missed measured formation enthalpies by 0.06 eV per atom and volumes by 1.7% on average. Its competing phases and elements may have used any of our builds. Put on one zero, their energies agreed within 0.13 meV per atom in nine of ten, but about one magnetic run in fifty ended in another state."}}, "run_times": {"relaxation_and_ground_state": ["The learned potential PET-MAD, first guess at the structure, which DFT may not use (10 atoms): 15 s on 4 vCPUs (Intel Xeon).", "r²SCAN+rVV10 single point, 4 runs (10 atoms): from 9 s (48 k-points) to 17 s (120 k-points) on 4 vCPUs (Intel Xeon), summing to 50 s.", "r²SCAN+rVV10 relaxation (10 atoms, 64 k-points, 6 steps): 14 s on 16 vCPUs (Intel Xeon).", "r²SCAN+rVV10 single point with band energies (10 atoms, 90 k-points, bands at 79 k-points): 11 s on 16 vCPUs (Intel Xeon).", "r²SCAN+rVV10 single point with band energies (10 atoms, 90 k-points, bands at 9 k-points): 11 s on 4 vCPUs (Intel Xeon).", "r²SCAN+rVV10+SOC single point with band energies, 2 runs (10 atoms, 48 k-points): 11 s (with a search for the band edges over many further k-points) and 15 s (bands at 10 k-points) on 16 vCPUs (Intel Xeon).", "Together these used 19 vCPU-minutes."]}}